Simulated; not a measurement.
{"step": "H in the O vacancy → the vacancy + H on a nearby anion, in a cell of charge +1", "site": "a vacancy of O", "place": "1.8 Å into the orthorhombic HfO₂ from interface 1, orthorhombic HfO₂(100) under amorphous SiO₂", "stack": "orthorhombic HfO₂(100) on amorphous SiO₂", "series": ["the reactions of one O vacancy (at O121, a vacancy of O) in a stack of orthorhombic HfO₂(100) on amorphous SiO₂, by the reagent", "the step H in the O vacancy → the vacancy + H on a nearby anion, in a cell of charge +1, at the O vacancy of orthorhombic HfO₂ in a stack of orthorhombic HfO₂(100) on amorphous SiO₂, by its depth at interface 1, orthorhombic HfO₂(100) under amorphous SiO₂", "H in the O vacancy → the vacancy + H on a nearby anion, in a cell of charge +1, at the vacancy that O121 leaves in a stack of orthorhombic HfO₂(100) on amorphous SiO₂, and in stacks of the same bonding, by the share of Zr among Hf and Zr"], "model": "The clean cell has 261 atoms and is 11.3 × 11.3 Å in the plane. It repeats 13 Å of orthorhombic HfO₂ and 13 Å of amorphous SiO₂, with no vacuum. The periodic stack has 13 Å of orthorhombic HfO₂(100), at its own lattice, and 13 Å of amorphous SiO₂, with two abrupt interfaces and no hydrogen. The crystal's longest axis is normal to the interfaces, so it is polarised along them, and not across them. The glass was melted and quenched between the crystal's faces, with springs to keep the crystal whole, on the learned potential NEP89, and then annealed on the learned potential PET-MAD, while a restraint kept the layers from polarising along the normal. This one was chosen from 8 that r²SCAN relaxed, by their energies, gaps, built-in fields and odd coordinations. r²SCAN aged it by keeping whichever of 210 local disturbances lowered it, and relaxed its atoms and its period. It is one model of many possible local structures.", "method": "Plane-wave PAW DFT in our DFT code, with waves that fade out about a cutoff of 510 eV and end at 561, the one k-point (¼, ¼, ¼) and 0.01 eV of Gaussian smearing. A model of springs sketched routes for this step, with its possible partners and the sides from which they meet. A learned potential followed those, and proposed 3 routes. The meta-GGA r²SCAN took a single point at each one's top, and relaxed the ends of each, with all atoms free in a fixed lattice. It ran a climbing-image nudged elastic band of five inner images on 1 of them. The screened hybrid HSE06 then relaxed that route's ends and band again. The values in the double range-separated hybrid HISS are single points on HSE06's structures. A charge's periodic images are removed by this study's own solution of Komsa and Pasquarello's model for layered dielectrics. A band edge is the bulk's in the same functional, lined up by the potential in its layer. Every functional's start, top and end were solved with a search for lower electronic states. This is one step at one site of one model, and another mechanism can be lower. The energies have no vibrations, tunnelling or temperature.", "known_errors": "Against 10 measured activation energies of H₂'s reaction with dangling bonds and of the H's loss, with zero-point terms, HSE06 was 0.35 eV off on average (16% of their size). That missed our marks, but beat predicting no change between like cases. The others' mean misses were: HISS 0.36 eV (17%), r²SCAN 0.39 eV (18%). At the Si and Ge of a channel, its barriers counted from H₂ in the gas were on average 0.33 eV too low (21%), and its energies to free an H atom 0.48 eV too high (18%). Some of the measured barriers count from H₂ dissolved in the oxide, which could move that first error by 0.1 eV (6%) either way. Those are all in Si, SiGe, SiC or SiO₂, and no other material's, passivant's or step's energy was checked. In 162 cases drawn at random, a wider search from another seed found a top over 0.1 eV lower in r²SCAN for 11, by up to 1.05 eV (65% of its barrier). In 124 cases, VASP's r²SCAN barrier on the same structures differed by 0.01 eV on average (0.9%).", "conventions": "The reaction energy is the end's less the start's. Each is this route's own local minimum, with the reactants or the products side by side, and their lowest form can lie well under it. Atoms keep their numbers in the clean stack, but for added ones and the site's own H, which follow those, and z runs across the layers. Each near atom is given in one periodic image, so a bond may cross the cell's edge. An IAO charge is an atom's charge in our DFT code's intrinsic atomic orbitals. This thin cell's gap is wider than the bulk's, so it can hold a carrier on atoms that it would leave in a thick layer.", "bonds_in_HSE06": {"broken": ["Hf41–H262", "Hf46–H262"], "formed": ["O83–H262"]}, "barrier_eV": {"HSE06": 3.09, "HISS": 3.31, "r²SCAN": 3.15}, "reverse_barrier_eV": {"HSE06": 0.31, "HISS": 0.37, "r²SCAN": 0.24}, "reaction_energy_eV": {"HSE06": 2.78, "HISS": 2.94, "r²SCAN": 2.91}, "agreement_of_the_functionals": {"spread_of_the_barrier": "0.22 eV, or 7% of HSE06's barrier", "all_give_the_reaction_energy_one_sign": true}, "paths": {"HSE06": {"distance_along_it_angstrom": [0.0, 0.48, 0.94, 1.36, 1.88, 2.43, 2.98], "uncorrected_energy_eV": [0.0, 0.15, 0.72, 1.85, 3.09, 2.95, 2.79], "lengths_angstrom": {"Hf37–H262": [2.39, 2.23, 2.1, 2.03, 2.07, 2.27, 2.49], "Hf41–H262": [2.14, 2.3, 2.63, 2.88, 3.13, 3.64, 4.16], "Hf46–H262": [2.07, 2.06, 2.04, 2.14, 2.39, 2.5, 2.65], "O83–H262": [2.83, 2.5, 2.14, 1.71, 1.1, 0.98, 0.96]}}, "r²SCAN": {"distance_along_it_angstrom": [0.0, 0.5, 1.0, 1.51, 1.98, 2.44, 2.94], "uncorrected_energy_eV": [0.0, 0.18, 0.83, 2.27, 3.16, 3.06, 2.92], "lengths_angstrom": {"Hf37–H262": [2.4, 2.21, 2.08, 2.02, 2.09, 2.28, 2.5], "Hf41–H262": [2.14, 2.33, 2.69, 2.99, 3.27, 3.7, 4.17], "Hf46–H262": [2.07, 2.04, 2.03, 2.17, 2.4, 2.5, 2.65], "O83–H262": [2.84, 2.49, 2.12, 1.59, 1.08, 0.98, 0.97]}}}, "hydrogen's_vibrations_in_r²SCAN": {"moving_atoms_with_all_others_held": ["H262"], "harmonic_modes_per_cm": {"start": [730, 895, 1429], "top": [227, 1328, 1841], "end": [743, 852, 3569]}, "note": "The top's unstable mode needs atoms that are held here, so it isn't among these, and the top's zero-point term keeps a mode too many.", "zero_point_energy_to_add_eV": {"barrier": {"H": 0.021, "D": 0.015}, "reverse_barrier": {"H": -0.109, "D": -0.077}, "reaction_energy": {"H": 0.131, "D": 0.092}}}, "rates": {"about": "Estimates as (kT/h) exp(−barrier/kT), with any zero-point term above, and with no entropy or tunnelling. They are for atoms that already lie as at that end, so the supply of a reactant isn't in them. A barrier under 0.15 eV has none, nor has a path with no top between its ends, or an end that is held or that lies over a dip. The isotope ratio is from the harmonic partition functions of the modes above. An error of 0.1 eV is a factor of 18 at 125 °C, and of 6 at 400 °C.", "forward at 125 °C": {"log10_per_second": {"HSE06": -26.5, "HISS": -29.2, "r²SCAN": -27.2}, "spread_in_decades": 2.7, "rate_over_that_with_D_for_every_moving_H": 0.8}, "forward at 400 °C": {"log10_per_second": {"HSE06": -10.1, "HISS": -11.8, "r²SCAN": -10.6}, "spread_in_decades": 1.7, "rate_over_that_with_D_for_every_moving_H": 0.9}, "reverse at 125 °C": {"log10_per_second": {"HSE06": 10.4, "HISS": 9.6}, "spread_in_decades": 0.8, "rate_over_that_with_D_for_every_moving_H": 2.3}, "reverse at 400 °C": {"log10_per_second": {"HSE06": 11.6, "HISS": 11.2}, "spread_in_decades": 0.4, "rate_over_that_with_D_for_every_moving_H": 1.6}}, "electrons_in_HSE06": {"gap of orthorhombic HfO₂, eV": 6.03, "start": {"iao_charges": {"H262": -0.35, "Hf46": 1.51, "Hf41": 1.52, "Hf37": 1.52, "O83": -0.8}, "localised orbitals over the valence edge of orthorhombic HfO₂": [{"eV": 5.92, "spin": "both", "filling": 0.0, "largest_shares": {"Hf41": 0.1, "H262": 0.04, "Hf32": 0.04, "Hf37": 0.04}}]}, "top": {"iao_charges": {"H262": 0.17, "Hf46": 1.35, "Hf41": 1.38, "Hf37": 1.36, "O83": -0.79}, "localised orbitals over the valence edge of orthorhombic HfO₂": [{"eV": 2.74, "spin": "both", "filling": 1.0, "largest_shares": {"H262": 0.27, "Hf46": 0.14, "Hf41": 0.13, "O83": 0.09}}, {"eV": 5.67, "spin": "both", "filling": 0.0, "largest_shares": {"Hf41": 0.16, "Hf46": 0.11, "H262": 0.1, "O83": 0.05}}]}, "end": {"iao_charges": {"H262": 0.35, "Hf46": 1.31, "Hf41": 1.3, "Hf37": 1.33, "O83": -0.73}, "localised orbitals over the valence edge of orthorhombic HfO₂": [{"eV": 3.13, "spin": "both", "filling": 1.0, "largest_shares": {"Hf46": 0.22, "Hf41": 0.21, "Hf37": 0.15, "O107": 0.06}}, {"eV": 5.82, "spin": "both", "filling": 0.0, "largest_shares": {"Hf37": 0.12, "Hf41": 0.09, "Hf48": 0.07, "Hf46": 0.07}}]}}, "ends_in_HSE06": {"start": [{"atom": "H262", "bonds_angstrom": {"Hf46": 2.074, "Hf41": 2.144, "Hf37": 2.389}, "bond_angles_degrees": [102.0, 105.8, 152.0]}, {"atom": "Hf46", "bonds_angstrom": {"O243": 1.913, "O117": 1.996, "O225": 2.067, "H262": 2.074, "O233": 2.113, "O98": 2.412, "O103": 2.518}}, {"atom": "Hf41", "bonds_angstrom": {"O120": 2.061, "O92": 2.075, "O214": 2.079, "O107": 2.082, "O190": 2.098, "H262": 2.144, "O241": 2.322}}, {"atom": "Hf37", "bonds_angstrom": {"O80": 2.028, "O83": 2.039, "O98": 2.092, "O107": 2.131, "O66": 2.194, "O118": 2.202, "H262": 2.389}}, {"atom": "O83", "bonds_angstrom": {"Hf37": 2.039, "Hf35": 2.097, "Hf26": 2.263}, "bond_angles_degrees": [103.6, 126.1, 129.6]}], "end": [{"atom": "H262", "bonds_angstrom": {"O83": 0.964}}, {"atom": "Hf46", "bonds_angstrom": {"O243": 1.898, "O117": 2.035, "O225": 2.13, "O233": 2.153, "O98": 2.347, "O103": 2.717}}, {"atom": "Hf41", "bonds_angstrom": {"O214": 2.067, "O92": 2.075, "O107": 2.107, "O120": 2.132, "O190": 2.137, "O241": 2.395}}, {"atom": "Hf37", "bonds_angstrom": {"O107": 2.076, "O118": 2.086, "O80": 2.09, "O98": 2.117, "O66": 2.194, "O83": 2.208}}, {"atom": "O83", "bonds_angstrom": {"H262": 0.964, "Hf37": 2.208, "Hf35": 2.254, "Hf26": 2.356}, "bond_angles_degrees": [90.0, 95.6, 97.5, 103.5, 124.2, 130.4]}]}, "near_atoms_in_HSE06_angstrom": {"start": {"H262": [-0.55, 0.44, 1.48], "O83": [-0.02, -0.02, -1.25], "Hf37": [-1.89, 0.11, -0.47], "Hf35": [1.71, 1.08, -0.78], "O103": [2.09, -0.59, 0.41], "Hf46": [0.26, -1.42, 1.94], "O98": [-1.45, -1.8, 0.28], "O92": [0.52, 2.5, 0.14], "O117": [0.88, -2.81, 0.64], "Hf41": [-0.74, 2.55, 1.8], "O107": [-2.35, 1.83, 0.69], "O63": [2.34, -0.66, -2.1], "O66": [-2.15, 1.63, -2.03], "O233": [1.78, -0.3, 2.89], "Hf26": [0.58, -1.18, -3.11], "O58": [1.15, 2.17, -2.53], "Hf31": [-0.6, -3.41, -0.84], "O51": [-1.17, -2.28, -2.51], "Hf40": [2.68, -2.32, -0.56], "O79": [1.19, -2.93, -1.89], "O214": [1.05, 2.17, 2.79], "O243": [-1.35, -1.86, 2.87], "O118": [-3.56, -0.33, 0.9], "O80": [-3.26, -0.65, -1.75], "O59": [-0.61, 0.22, -3.94], "O241": [-2.26, 2.02, 3.47]}, "top, those over 0.1 Å from the start": {"H262": [0.0, 0.0, 0.0], "O83": [-0.02, 0.01, -1.1], "Hf37": [-2.03, 0.13, -0.37], "Hf35": [1.81, 1.15, -0.76], "O103": [2.19, -0.56, 0.35], "Hf46": [0.16, -1.38, 1.94], "O98": [-1.55, -1.84, 0.27]}, "end, those over 0.1 Å from the start": {"H262": [0.29, -0.77, -0.61], "Hf37": [-2.0, 0.18, -0.31], "Hf35": [1.79, 1.16, -0.75], "Hf46": [0.12, -1.37, 1.96], "O107": [-2.45, 1.92, 0.73], "Hf26": [0.61, -1.22, -3.21], "O243": [-1.41, -1.98, 2.91]}}, "run_times": ["r²SCAN relaxation in our DFT code (261 atoms): 95 s on 16 vCPUs (AMD EPYC).", "r²SCAN single point with a search for lower states in our DFT code, 4 runs (261 atoms): 261 to 1,323 s each on 16 vCPUs (AMD EPYC, Intel Xeon, Intel Xeon 6975P-C).", "sketches of the reaction's routes from a model of springs: 6 s on 2 vCPUs (AMD EPYC).", "searches for saddles and their ends with a learned potential, and not DFT (261 atoms): 26 s on one shared H100.", "r²SCAN single point in our DFT code, 3 runs (261 atoms): 65 to 152 s each on 16 vCPUs (AMD EPYC, Intel Xeon, Intel Xeon 6975P-C).", "r²SCAN relaxation of a reaction's end in our DFT code, 6 runs (261 atoms): 155 to 442 s each on 16 vCPUs (AMD EPYC, AMD EPYC 9755, Intel Xeon, Intel Xeon 6975P-C).", "r²SCAN elastic band in our DFT code (261 atoms): 768 s on 32 vCPUs (AMD EPYC).", "HSE06 relaxation in our DFT code (261 atoms): 481 s on 32 vCPUs (AMD EPYC).", "HSE06 single point with a search for lower states in our DFT code (261 atoms): 63 s on one H200.", "HSE06 relaxation of a reaction's end in our DFT code, 2 runs (261 atoms): 597 to 872 s each on 32 vCPUs (AMD EPYC 9755, Intel Xeon).", "HSE06 elastic band in our DFT code (261 atoms): 4,257 s on 32 vCPUs (Intel Xeon).", "HSE06 single point with a search for lower states in our DFT code, 3 runs (261 atoms): 1,294 to 2,915 s each on 32 vCPUs (AMD EPYC, Intel Xeon).", "HISS single point with a search for lower states in our DFT code, 3 runs (261 atoms): 1,631 to 1,747 s each on 32 vCPUs (AMD EPYC, Intel Xeon).", "HISS single point with a search for lower states in our DFT code (261 atoms): 75 s on one H200.", "r²SCAN displacements of hydrogen in our DFT code, 3 runs (261 atoms): 223 to 296 s each on 16 vCPUs (AMD EPYC)."]}